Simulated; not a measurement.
{"formula": "GaTaO4", "space_group": "P2/c", "property": "vacancy", "of": {"defect": "Ta vacancy", "charge": 0}, "method": {"name": "r²SCAN supercell, relaxed in a fixed cell", "program": "dft", "known_error": "In 25 pure metals the vacancy's energy was 0.3 eV from the measured one on average and up to 1.1 eV off, and five vacancies other than O's in compounds with a gap were 0.2 to 1.1 eV too low; no alloy or metallic compound was checked, and of magnetic compounds only two oxides, whose O vacancies were 0.3 and 0.9 eV too high."}, "notes": ["It is in a supercell of 96 atoms that repeats every 10.7 Å.", "In the compound the chemical potential of Ta is at most its element's, and wherever it is lower, the vacancy costs less by as much.", "Only the neutral defect was calculated, though in a crystal with a gap a charged one may cost less.", "The values leave out spin–orbit coupling.", "The remaining notes are on the crystal's structure and ground state.", "In a wide-gap oxide of Ti, V, Nb, Ta, Mo or W, the gap in r²SCAN is typically 0 to 15% below the measured edge of absorption, by our tests."], "caution": "Some of these results are doubtful; see the notes after them.", "structure": {"cell": {"a": 4.595, "b": 5.574, "c": 4.966, "beta": 90.53}, "sites": [["Ga", "2e", 0, 0.1617, 0.25], ["Ta", "2f", 0.5, 0.6797, 0.25], ["O", "4g", 0.229, 0.1139, 0.9206], ["O", "4g", 0.2718, 0.386, 0.4194]], "relaxed_in": "r²SCAN", "starting_structure": "a calculated one from the Materials Cloud three-dimensional crystals database, as copied in the data set Massive Atomic Diversity"}, "values": {"formation_energy_with_its_atom_put_in_its_element_eV": 15.38, "the_same_with_no_atom_moved_eV": 18.91, "element_as": "bcc Ta (space group Im-3m)", "change_of_net_moment_muB": 1.0}, "ground_state": {"method": "r²SCAN", "program": "dft", "energy_above_hull_meV_per_atom": 0, "magnetic_order": "none"}, "notes_on_the_results": {"notes": ["Relaxing moves the nearest atoms: 6 O by between 1.16 Å inwards and 0.22 Å outwards. That counts only the distance from the site, and the whole move is up to 1.84 Å. The distances that shorten by 0.4 Å or more, to under 3.6 Å, are 1 O–O from 3.03 to 1.26 Å, 1 O–O from 2.92 to 1.48 Å, 1 O–Ta from 4.76 to 3.10 Å, 1 O–Ta from 3.76 to 3.36 Å, 1 Ga–O from 3.49 to 2.89 Å, 1 O–O from 2.86 to 2.30 Å and 3 more, which may include new bonds.", "The crystal's gap in r²SCAN is 4.09 eV, and the vacancy leaves 2.0 electrons in it, about 0.4 eV above the valence band, and 1.0 empty states in it, about 1.8 eV above the valence band. Further filled levels lie up to about 0.3 eV above the valence band.", "Many real oxides, nitrides and halides trap a hole on one or two anions beside a cation's vacancy, and a functional without exact exchange tends to spread it. So such a vacancy's empty levels may lie much deeper in the gap, and nothing here shows that it is a shallow acceptor.", "A learned potential (PET-OMat) gave DFT its first guess. It also pushed the atoms around this vacancy to look for other minima, and the lowest that it reached in that way led DFT to the form that counts. Such a search can miss a still lower one. Six further starting structures for DFT had a new bond or two between the vacancy's anions. Those gave no clearly lower form. Also relaxed: the same site from a starting structure with bonded anions, 1.01 eV higher (its largest move is O's 1.73 Å, its shortest new contact is O–O at 1.30 Å and its highest filled level lies about 0.6 eV above the valence band); the same site from a starting structure with bonded anions, 2.29 eV higher (its largest move is O's 1.58 Å, its shortest new contact is O–O at 1.41 Å and its highest filled level lies about 0.6 eV above the valence band); the same site from a starting structure with bonded anions, 2.58 eV higher (its largest move is O's 0.72 Å and its shortest new contact is O–O at 1.32 Å); the same site from a starting structure with bonded anions, 2.83 eV higher; the same site from the undistorted crystal, 3.03 eV higher; the same site from a starting structure with bonded anions, 4.19 eV higher."]}, "run_times": {"this_property": ["The learned potential PET-OMat, relaxations of a supercell with a vacancy (95 atoms, 1 defect position): 92 s on 16 vCPUs (AMD EPYC).", "r²SCAN relaxation in a fixed cell, 17 runs (9 k-points): from 63 s (96 atoms, 5 steps) to 5.2 min (95 atoms, spin-polarised, 12 steps) on 16 vCPUs (AMD EPYC), summing to 46 min.", "r²SCAN single point, 18 runs (95 atoms, spin-polarised): from 55 s to 2.1 min (both of those: 9 k-points) on 16 vCPUs (AMD EPYC), summing to 26 min.", "r²SCAN single point, 2 runs (12 atoms): 7 s (72 k-points) and 9 s (128 k-points) on 4 vCPUs (AMD EPYC).", "Together these used 20 vCPU-hours.", "Its runs, timed or not, include those on the perfect crystal, but not any shared ones behind its element's energy."]}}